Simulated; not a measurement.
{"formula": "SrCo2Fe(PO4)3", "space_group": "Imma", "property": "a calculation that gave no result", "of": {"calculation": "the dielectric response"}, "method": {"name": "the dielectric response, for the crystal as relaxed in r²SCAN+U (U = 2.3 eV on Co and 2.5 eV on Fe)", "program": "dft"}, "notes": ["Perturbation theory here doesn't take r²SCAN+U with spin. So this calculation moves atoms for the vibrations and the Born charges, and takes the electronic permittivity from HSE06, or failing that from PBEsol. It also repeats the whole in PBEsol, for comparison.", "The remaining notes are on the crystal's structure and ground state.", "In our tests on oxides, the gap in r²SCAN with a U missed measured ones by 0.5 eV on average, and was about as often too wide as too narrow.", "r²SCAN+U can choose the wrong magnetic order, or give one to a crystal that really has none."], "structure": {"cell": {"a": 10.425, "b": 13.293, "c": 6.563}, "sites": [["Sr", "4e", 0, 0.25, 0.4041], ["Co", "8g", 0.25, 0.6329, 0.25], ["Fe", "4a", 0, 0, 0], ["P", "4e", 0, 0.25, 0.9102], ["P", "8g", 0.25, 0.0722, 0.25], ["O", "8h", 0, 0.1564, 0.046], ["O", "8i", 0.1172, 0.25, 0.765], ["O", "16j", 0.1386, 0.0043, 0.7957], ["O", "16j", 0.2105, 0.1359, 0.4323]], "relaxed_in": "r²SCAN+U (U = 2.3 eV on Co and 2.5 eV on Fe)", "starting_structure": "a calculated one from the Materials Cloud three-dimensional crystals database, as copied in the data set Massive Atomic Diversity"}, "ground_state": {"method": "r²SCAN+U", "program": "dft", "energy_above_hull_meV_per_atom": 0, "magnetic_order": "antiferromagnetic"}, "notes_on_the_results": {"notes": ["It was stopped before it finished."]}, "run_times": {"this_calculation": ["r²SCAN+U finite-difference Γ-point phonons with their ground state, unfinished (76 atoms, 16 k-points, spin-polarised): 5.0 h on 16 vCPUs (AMD EPYC)."]}}